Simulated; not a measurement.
{"formula": "Y2Fe17C3", "space_group": "R-3m", "property": "surface energy and work function", "of": {"face": "(1 0 -1 1)", "terminations": ["half a plane of Fe, with Fe at 0.32 Å and Fe4C at 0.94 Å beneath it as cut", "half a plane of Fe, with 2 Fe at 0.89 Å beneath it as cut"]}, "method": {"name": "r²SCAN on a slab", "program": "dft", "known_error": "In our r²SCAN tests on four faces of Fe and Ni, work functions were 0.25 to 1.0 eV too low, and Fe's mean surface energy matched measurement; other magnets' are untested."}, "notes": ["The slab was started in the crystal's magnetic order, and no other was tried at the face.", "The surface stress is rough: in our test on one face of a metal, it went from 0.8 to 1.9 N/m with the mesh and the thickness.", "The moments are sizes, for each element's outermost atoms, however deep those lie. Each is within a sphere whose radius is about 0.4 of its atom's shortest bond, so a change in that bond at the face changes the value by that alone.", "The cut leaves half of one plane on each side, and a face that ends in a whole plane can have very different values.", "The cut breaks 45.9 Fe–Fe (2.46 to 2.75 Å), 11.8 Y–Fe (3.08 to 3.19 Å), 2.4 Y–C (2.52 Å) and 1.2 Fe–C (1.93 Å) bonds per nm², for the two new faces together.", "The slab's two sides differ, so its energy and stress are their means, and any pair of numbers is in the order of the terminations.", "The slab is bare and stoichiometric. A learned potential (PET-OMat) chose its cut and starting positions, from which r²SCAN relaxed it, with its middle held. A reconstruction may have been missed, and no other thickness was tried.", "The remaining notes are on the crystal's structure and ground state.", "r²SCAN puts the magnetic metals Cr, Fe and Co too low in energy beside many of their compounds, so one that has been made can seem unstable, most of all where that element is among its competing phases.", "r²SCAN can give a metal moments that are too large, or that the real one lacks, and can choose the wrong order."], "values": {"mean_surface_energy_J_per_m2": 2.43, "work_function_eV": [4.16, 3.93], "mean_tensile_surface_stress_averaged_over_directions_N_per_m": 1.4, "outer_atoms_move_out_from_slab_middle_A": [{"Fe": -0.05}, {"Fe": -0.14}], "moment_within_spheres_of_topmost_atoms_μB": [{"Fe": 2.57}, {"Fe": 3.12}], "their_moment_within_spheres_in_the_crystal_μB": [{"Fe": 2.52}, {"Fe": 2.52}]}, "structure": {"cell": {"a": 8.713, "c": 12.534}, "sites": [["Y", "6c", 0, 0, 0.3419], ["Fe", "6c", 0, 0, 0.0961], ["Fe", "9d", 0.5, 0, 0.5], ["Fe", "18f", 0.2835, 0, 0], ["Fe", "18h", 0.1626, 0.8374, 0.1795], ["C", "9e", 0.5, 0, 0]], "relaxed_in": "r²SCAN", "starting_structure": "a calculated one from the Materials Project", "slab": {"atoms": 88, "thickness_A": 12.9, "surface_cell": {"a": 8.71, "b": 9.75, "gamma": 90.0}}}, "ground_state": {"method": "r²SCAN", "program": "dft", "energy_above_hull_meV_per_atom": 49, "magnetic_order": "ferromagnetic"}, "notes_on_the_results": {"notes": ["Another cut of this face gives 2.34 J/m², as the mean of its two sides."]}, "run_times": {"this_property": ["The learned potential PET-OMat, first guess at the structure, which DFT may not use (22 atoms): 9 s on 4 vCPUs (AMD EPYC).", "The learned potential PET-OMat, screening and relaxations of candidate slabs, 3 runs (at most 96 atoms): from 51 s (1 face) to 4.2 min (9 faces) on 16 vCPUs (AMD EPYC), summing to 6.8 min.", "r²SCAN relaxation in a fixed cell, 4 runs (spin-polarised, cell with vacuum, 5 steps): from 5.0 min (44 atoms, 36 k-points) to 11 min (88 atoms, 20 k-points) on 16 vCPUs (Intel Xeon), summing to 32 min.", "r²SCAN single point, 8 runs (spin-polarised): from 3.4 min (44 atoms, 81 k-points, cell with vacuum) to 16 min (88 atoms, 42 k-points, cell with vacuum) on 16 vCPUs (Intel Xeon), summing to 60 min.", "Together these used 27 vCPU-hours.", "These runs were for 4 cuts of its faces together."]}}